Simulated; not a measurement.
{"material": "amorphous SiO₂/largely crystalline HfO₂ with an oxide layer of Gd", "family": "dipole layers between amorphous silica and largely crystalline hafnia", "design": {"dopant": "Gd", "codopant": null, "share": 50}, "added_cations_1e14_per_cm2": {"Gd": 7.26}, "method": "Learned potentials made this structure. NEP89 quenched the two films, and PET-MAD relaxed them, and then, with every mass set to 25 u, melted the middle of the stack at 5000 K, held it at 3200 K for 4.5 ps, cooled it to 1400 K in 9 ps and then to 100 K, and relaxed it. r²SCAN in VASP at 420 eV (PAW, Γ point, dipole correction) then relaxed it for up to 12 steps, towards 0.12 eV/Å. Atoms tagged 0 stayed where the potentials put them, and those tagged 2 moved as one body. A threshold shift is the vacuum step of a blank, which is the same stack with a layer of HfO₂, less this stack's. The learned potential is poor for open 4f shells, so it melted Y in place of Gd, and only the DFT relaxation tells the two apart. There Gd is trivalent, with its 4f electrons held in the core, so their levels are left out of the gap. Our DFT code has no PAW file of Eu, Gd or Yb with 4f in the core, so VASP calculated these cells. The undoped ones are our DFT code's.", "check_against_measurements": "This method missed its check: for six elements, differences between mean shifts were 0.32 V off, where 0.25 was allowed and predicting no change gives 0.44. That supports a large change's direction, and not its size. The other quantities are unchecked. Measured with Gd alone, in other stacks: about −0.35 V from a cap of unknown dose, though +0.11 V without the gate's silicon overlayer (Caraveo-Frescas et al., Applied Physics Letters, 2012).", "limits": "There is no silicon channel, gate metal or fixed charge, and the layer was put at the interface by hand. The potentials have no explicit long-range electrostatics. PET-MAD's energies favour large dipoles more than r²SCAN's do, so it probably exaggerates differences between layers. The slab's free faces can set its gap. The melt's height is fixed by an assumed volume for each oxide, which the added thickness mostly repeats.", "note": "This is one small glass. Its step scatters from glass to glass by 0.6 to 1.2 V, depending on the layer, so only the mean of many is a prediction. A state's shares are of its weight inside VASP's PAW spheres, and another division would give other shares.", "zero_of_the_shifts": "The blank only adds HfO₂ to HfO₂, which should shift nothing, yet its vacuum step lies 0.26 ± 0.05 V from that of the stack with no layer, for an unknown cause. So the zero of these shifts is unsure by about that much, and those from the blank were mostly more negative than the measured ones.", "threshold_shift_of_all_cells_V": {"mean": -0.396, "standard_error": 0.07, "cells": 127, "mean_from_the_stack_with_no_layer": -0.132}, "r2SCAN": {"vacuum_step_hafnia_less_silica_eV": -0.943, "slab_gap_eV": 4.345, "highest_filled_state_shares": {"O": 0.93, "Si": 0.0, "Hf": 0.06, "Gd": 0.01}, "lowest_empty_state_shares": {"O": 0.25, "Si": 0.02, "Hf": 0.4, "Gd": 0.34}, "threshold_shift_V": -0.147, "largest_force_left_eV_per_angstrom": 0.406, "dopants": {"Gd": {"effective_coordination_number": 5.32, "oxygen_bond_angstrom": 2.303, "share_of_its_oxygens_on_Si": 0.41, "share_of_its_oxygens_on_Hf": 0.52}}, "Si_O_Si_bridges": 44, "oxygens_on_one_Si": 8, "O_O_bonds": 0}, "structure_from_the_learned_potentials": {"cell_angstrom": [10.5, 10.5, 29.0], "elements": "O O O Si O O Si Si O O O O O O Si O O Si Si O O O Si O O Si Si Si Si O O O Si Si O O O O O O O O O Si O Si O O O O O O Si Si Si O Si O Si O Si O O Si O Si Si O O O O O O O Hf Hf O O O Hf O O O Hf O Hf Hf O O O O Hf O Hf O O Hf O Hf O Hf O O Hf O Hf O O O O O O Hf O O O O Hf Hf Hf O O O O O Hf O Hf O O O Hf Hf Hf O O Hf O Hf O O O O O O Gd Gd O Gd Gd O O Gd O Gd O O O O O O Gd Gd O", "tags": "01010100010011000111100111110000001010000111001100110011100000001111001121211112211112222111111121111222212212222111221122211112121121122122112111111111111111111111", "positions_angstrom": [[1.491, 1.993, 8.627], [2.367, 4.133, 10.126], [9.067, 2.102, 5.121], [5.827, 8.137, 13.193], [9.126, 8.83, 7.278], [10.099, 7.807, 9.629], [10.117, 4.784, 8.002], [3.852, 3.66, 6.29], [1.049, 8.034, 7.345], [4.674, 7.154, 12.596], [8.272, 7.332, 5.278], [5.706, 0.946, 7.848], [7.496, 2.038, 9.677], [0.283, 10.156, 8.775], [5.2, 6.271, 6.904], [8.322, 10.027, 5.083], [3.523, 3.583, 7.85], [0.707, 0.94, 9.604], [2.159, 4.105, 11.726], [6.811, 7.536, 16.405], [1.982, 7.204, 13.154], [2.605, 4.09, 5.378], [10.39, 8.672, 8.281], [1.863, 0.396, 10.679], [9.318, 6.195, 11.592], [8.465, 2.035, 11.0], [6.51, 8.942, 10.462], [9.781, 4.72, 11.168], [1.323, 4.971, 5.752], [8.034, 4.657, 5.475], [4.728, 7.453, 5.898], [4.507, 6.543, 8.352], [7.152, 0.854, 8.599], [3.943, 8.838, 6.194], [2.645, 7.861, 10.075], [4.949, 4.838, 6.2], [10.114, 4.702, 9.586], [9.481, 3.463, 7.298], [6.614, 1.457, 5.402], [8.233, 0.871, 7.38], [0.058, 4.29, 5.012], [7.237, 10.062, 9.559], [3.182, 4.951, 12.625], [3.86, 7.905, 9.049], [1.112, 4.947, 7.38], [1.286, 8.006, 5.733], [9.972, 1.518, 10.483], [3.762, 2.001, 9.996], [4.82, 10.1, 5.768], [6.773, 6.34, 7.166], [8.678, 3.585, 11.465], [9.696, 8.775, 11.977], [9.26, 3.594, 5.681], [5.319, 1.043, 6.258], [2.773, 2.95, 9.083], [1.119, 10.312, 13.273], [3.111, 1.305, 11.303], [9.29, 6.03, 7.363], [9.034, 8.709, 5.654], [0.013, 8.662, 5.004], [8.076, 6.075, 6.282], [2.578, 8.879, 5.344], [1.52, 6.485, 5.255], [8.101, 0.973, 5.757], [7.575, 7.732, 10.502], [3.399, 6.441, 13.318], [9.115, 7.667, 10.953], [3.62, 6.331, 14.918], [3.565, 8.89, 7.773], [4.25, 2.17, 5.862], [5.124, 8.572, 9.824], [7.928, 1.198, 12.283], [6.957, 5.363, 23.289], [2.91, 2.173, 18.078], [4.245, 5.6, 23.389], [4.76, 9.108, 19.68], [8.431, 7.162, 19.034], [8.11, 4.881, 17.851], [0.146, 0.931, 17.441], [4.362, 1.698, 23.428], [8.269, 0.249, 23.431], [1.389, 3.659, 16.224], [7.829, 4.004, 20.259], [7.102, 0.382, 17.384], [4.267, 1.647, 14.994], [7.026, 7.291, 22.603], [1.463, 3.556, 21.82], [5.323, 7.313, 23.822], [0.043, 3.481, 23.408], [0.428, 5.626, 18.134], [0.408, 10.28, 20.142], [9.402, 5.397, 19.583], [2.552, 10.367, 16.01], [0.673, 9.678, 16.586], [8.449, 1.26, 21.009], [0.268, 7.152, 20.23], [9.619, 9.071, 23.224], [2.792, 6.747, 20.414], [4.193, 5.308, 19.633], [8.562, 10.101, 18.598], [9.783, 1.34, 19.324], [8.085, 8.049, 23.996], [8.372, 6.173, 21.458], [9.235, 5.1, 22.983], [5.752, 1.947, 21.996], [1.781, 3.806, 18.242], [2.776, 2.107, 22.347], [4.955, 5.387, 21.574], [1.785, 7.748, 16.414], [2.391, 5.013, 22.826], [3.04, 10.49, 23.588], [8.544, 9.004, 21.514], [6.447, 3.869, 21.841], [9.76, 9.064, 15.302], [3.451, 9.644, 21.19], [2.534, 4.061, 20.141], [10.318, 6.76, 23.469], [4.234, 8.927, 23.058], [6.827, 6.544, 18.024], [4.041, 1.144, 16.909], [4.692, 3.648, 23.903], [5.553, 0.008, 23.549], [8.08, 3.287, 22.887], [5.325, 3.581, 20.021], [10.415, 3.28, 18.884], [9.552, 8.758, 19.75], [5.798, 1.989, 17.458], [9.446, 1.792, 22.765], [2.362, 2.524, 12.193], [0.267, 0.343, 23.376], [5.154, 9.083, 14.352], [6.73, 3.452, 18.585], [6.889, 0.107, 21.923], [1.742, 7.204, 18.667], [0.261, 8.568, 18.128], [2.938, 7.341, 23.284], [1.748, 0.211, 21.855], [2.924, 5.57, 17.96], [1.355, 6.818, 22.077], [5.86, 8.762, 21.655], [0.42, 1.911, 21.23], [0.04, 4.967, 21.346], [0.897, 8.787, 22.192], [6.136, 0.012, 19.831], [6.227, 9.325, 12.05], [3.909, 8.316, 16.178], [1.387, 5.792, 15.594], [10.36, 1.744, 14.707], [1.48, 8.741, 11.742], [9.451, 0.063, 13.662], [8.234, 2.078, 17.944], [7.202, 7.426, 13.535], [9.78, 3.077, 16.335], [0.623, 4.448, 12.046], [2.03, 1.41, 14.283], [7.373, 0.456, 15.4], [3.238, 8.631, 18.392], [3.993, 0.56, 12.359], [5.526, 4.996, 17.977], [5.179, 9.953, 17.376], [5.434, 7.205, 19.354], [5.808, 0.626, 13.731], [8.551, 7.188, 15.126], [9.779, 5.402, 15.3]]}, "structure_after_r2SCAN": {"cell_angstrom": [10.5, 10.5, 29.0], "elements": "O O O Si O O Si Si O O O O O O Si O O Si Si O O O Si O O Si Si Si Si O O O Si Si O O O O O O O O O Si O Si O O O O O O Si Si Si O Si O Si O Si O O Si O Si Si O O O O O O O Hf Hf O O O Hf O O O Hf O Hf Hf O O O O Hf O Hf O O Hf O Hf O Hf O O Hf O Hf O O O O O O Hf O O O O Hf Hf Hf O O O O O Hf O Hf O O O Hf Hf Hf O O Hf O Hf O O O O O O Gd Gd O Gd Gd O O Gd O Gd O O O O O O Gd Gd O", "tags": "01010100010011000111100111110000001010000111001100110011100000001111001121211112211112222111111121111222212212222111221122211112121121122122112111111111111111111111", "positions_angstrom": [[1.491, 1.993, 8.627], [2.401, 4.018, 10.114], [9.067, 2.102, 5.121], [6.002, 7.938, 12.86], [9.126, 8.83, 7.278], [10.243, 7.743, 9.589], [10.117, 4.784, 8.002], [3.852, 3.66, 6.29], [1.049, 8.034, 7.345], [4.82, 7.044, 12.164], [8.272, 7.332, 5.278], [5.706, 0.946, 7.848], [7.428, 2.058, 9.674], [0.25, 10.171, 8.741], [5.2, 6.271, 6.904], [8.322, 10.027, 5.083], [3.523, 3.583, 7.85], [0.665, 0.943, 9.582], [2.236, 3.91, 11.702], [7.07, 7.119, 16.006], [2.235, 6.926, 13.043], [2.605, 4.09, 5.378], [10.39, 8.672, 8.281], [1.735, 0.392, 10.738], [9.544, 6.179, 11.644], [8.448, 2.06, 10.968], [6.722, 8.842, 10.259], [9.873, 4.668, 11.18], [1.323, 4.971, 5.752], [8.034, 4.657, 5.475], [4.728, 7.453, 5.898], [4.507, 6.543, 8.352], [7.152, 0.854, 8.599], [3.943, 8.838, 6.194], [2.817, 7.946, 10.154], [4.949, 4.838, 6.2], [10.148, 4.686, 9.587], [9.481, 3.463, 7.298], [6.614, 1.457, 5.402], [8.233, 0.871, 7.38], [0.058, 4.29, 5.012], [7.43, 10.044, 9.478], [3.364, 4.736, 12.469], [3.946, 7.933, 9.041], [1.112, 4.947, 7.38], [1.286, 8.006, 5.733], [9.93, 1.571, 10.406], [3.755, 1.858, 9.957], [4.82, 10.1, 5.768], [6.773, 6.34, 7.166], [8.685, 3.609, 11.452], [9.881, 8.748, 11.936], [9.26, 3.594, 5.681], [5.319, 1.043, 6.258], [2.812, 2.867, 9.06], [1.316, 9.98, 13.82], [3.117, 1.148, 11.274], [9.29, 6.03, 7.363], [9.034, 8.709, 5.654], [0.013, 8.662, 5.004], [8.076, 6.075, 6.282], [2.578, 8.879, 5.344], [1.52, 6.485, 5.255], [8.101, 0.973, 5.757], [7.796, 7.645, 10.333], [3.716, 6.239, 13.027], [9.301, 7.624, 10.924], [4.16, 6.053, 14.544], [3.565, 8.89, 7.773], [4.25, 2.17, 5.862], [5.341, 8.56, 9.582], [7.919, 1.171, 12.206], [7.521, 4.948, 22.793], [3.254, 1.83, 17.48], [4.809, 5.185, 22.893], [5.324, 8.695, 19.212], [8.941, 6.754, 18.524], [8.558, 4.457, 17.344], [0.727, 0.449, 16.843], [4.926, 1.282, 22.932], [8.833, -0.167, 22.935], [1.758, 3.348, 15.711], [8.338, 3.641, 19.766], [7.562, -0.029, 17.152], [4.571, 1.454, 14.77], [7.591, 6.875, 22.106], [2.027, 3.141, 21.324], [5.888, 6.898, 23.326], [0.607, 3.065, 22.912], [0.879, 5.226, 17.625], [0.964, 9.861, 19.648], [9.908, 5.011, 19.146], [3.149, 9.91, 15.798], [1.197, 9.172, 15.99], [9.039, 0.848, 20.517], [0.768, 6.73, 19.757], [10.184, 8.655, 22.728], [3.277, 6.268, 19.96], [4.681, 4.868, 19.182], [9.142, 9.724, 18.15], [10.37, 0.91, 18.784], [8.65, 7.633, 23.499], [8.936, 5.758, 20.962], [9.799, 4.684, 22.486], [6.316, 1.531, 21.499], [2.219, 3.488, 17.746], [3.34, 1.691, 21.851], [5.519, 4.972, 21.078], [2.314, 7.352, 16.025], [2.955, 4.597, 22.33], [3.604, 10.074, 23.092], [9.108, 8.588, 21.018], [7.011, 3.453, 21.344], [9.984, 8.662, 15.044], [4.031, 9.259, 20.703], [3.042, 3.612, 19.606], [10.882, 6.344, 22.972], [4.799, 8.512, 22.562], [7.304, 6.112, 17.591], [4.508, 0.706, 16.586], [5.256, 3.232, 23.407], [6.117, -0.408, 23.052], [8.644, 2.872, 22.391], [5.822, 3.14, 19.581], [10.889, 2.895, 18.385], [10.104, 8.352, 19.249], [6.251, 1.561, 17.147], [10.01, 1.377, 22.269], [2.488, 2.362, 12.243], [0.831, -0.073, 22.88], [5.39, 8.849, 14.055], [7.195, 3.035, 18.157], [7.453, -0.308, 21.427], [2.225, 6.812, 18.212], [0.784, 8.175, 17.65], [3.502, 6.925, 22.788], [2.313, -0.205, 21.359], [3.411, 5.188, 17.505], [1.919, 6.402, 21.581], [6.424, 8.346, 21.159], [1.003, 1.5, 20.726], [0.591, 4.537, 20.843], [1.461, 8.371, 21.695], [6.768, -0.394, 19.348], [6.422, 9.196, 11.829], [4.53, 7.859, 15.934], [1.776, 5.515, 15.089], [10.368, 1.846, 14.303], [1.747, 8.752, 11.936], [9.493, -0.017, 13.681], [8.713, 1.666, 17.568], [7.313, 7.111, 13.111], [9.99, 3.162, 16.004], [0.707, 4.275, 12.039], [2.141, 1.395, 14.558], [7.642, 0.039, 15.104], [3.729, 8.171, 18.088], [3.969, 0.19, 12.172], [6.003, 4.574, 17.554], [5.673, 9.514, 17.166], [5.936, 6.782, 18.907], [6.004, 0.449, 13.427], [8.82, 6.903, 14.612], [10.121, 5.168, 14.859]]}, "run_times": ["melt and quench of 2 cells with the learned potential PET-MAD, 64 runs (164 atoms): 2,354 to 4,982 s each on 4 vCPUs (AMD EPYC, Intel Xeon).", "r²SCAN relaxation in VASP, 128 runs (164 atoms): 1,077 to 14,718 s each on 16 vCPUs (AMD EPYC, Intel Xeon).", "HSE06 single point in VASP, 4 runs (164 atoms): 1,086 to 1,858 s each on 16 vCPUs (AMD EPYC)."]}